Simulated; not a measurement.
{"formula": "Ba4Au3Ge20", "space_group": "Pm-3n", "property": "relaxed structure and ground state", "method": {"name": "AM05", "program": "VASP 6.6.1", "in_general": "The crystal is relaxed with density functional theory in VASP, a plane-wave PAW code, using AM05, a GGA functional, with spin. DFT starts from a learned potential's guess (PET-MAD or PET-OMat) where that lies near the starting structure, and from the starting structure too where the guess goes far. A few collinear magnetic orders are tried wherever a moment survives, and the relaxation keeps the starting symmetry unless such an order lowers it. All this is at 0 K, for perfectly ordered crystals, without zero-point energy, spin–orbit coupling, a Hubbard U or long-range dispersion forces. VASP gives the energies, forces and stresses, and our own optimiser moves the atoms and the cell, with the stress corrected for the finite cutoff."}, "structure": {"cell": {"a": 10.791}, "sites": [["Ba", "2a", 0, 0, 0], ["Ba", "6c", 0.25, 0, 0.5], ["Au", "6d", 0.25, 0.5, 0], ["Ge", "16i", 0.1831, 0.1831, 0.1831], ["Ge", "24k", 0, 0.1169, 0.309]], "relaxed_in": "AM05", "starting_structure": "a calculated one from the Materials Project", "before_relaxation": {"space_group": "Pm-3n", "cell": {"a": 11.004}, "sites": [["Ba", "2a", 0, 0, 0], ["Ba", "6c", 0.25, 0, 0.5], ["Au", "6d", 0.25, 0.5, 0], ["Ge", "16i", 0.1831, 0.1831, 0.1831], ["Ge", "24k", 0, 0.1167, 0.3086]]}}, "values": {"volume_Å3_per_atom": 23.27, "density_g_per_cm3": 6.85, "formation_energy_eV_per_atom": -0.344, "band_gap_eV": 0.0, "magnetic_order": "none"}, "notes_on_the_results": {"notes": ["Relaxed Ba₄Au₃Ge₂₀: space group Pm-3n, 54 atoms in the primitive cell, 23.27 Å³ per atom, 6.85 g/cm³", "Neighbours: Ba1 has 20 Ge (8 at 3.42 and 12 at 3.57 Å). Ba2 has 20 Ge (8 at 3.62, 8 at 4.01 and 4 at 4.18 Å) and 4 Au at 3.82 Å. Au has 4 Ge at 2.51 Å and 4 Ba at 3.82 Å. Ge1 has 4 Ge at 2.50 Å, 4 Ba (1 at 3.42 and 3 at 4.01 Å) and 3 Au at 4.01 Å [9 more Ge at 3.95 to 4.04 Å]. Ge2 has 3 Ge (2 at 2.50 and 1 at 2.52 Å), 1 Au at 2.51 Å and 4 Ba (1 at 3.57, 2 at 3.62 and 1 at 4.18 Å) [11 more Ge at 4.03 to 4.12 Å].", "Formation energy: −0.344 eV per atom, from bcc Ba (space group Im-3m), fcc Au (space group Fm-3m) and Ge (space group Fd-3m).", "Magnetism: no moments survive from a start with parallel spins.", "Band gap (AM05): none, so it is a metal. The density of states at the Fermi level, averaged over about 0.1 eV, is 0.28 per eV per atom."]}, "run_times": {"this_calculation": ["The learned potential PET-MAD, first guess at the structure, which DFT may not use (54 atoms): 13 s on 4 vCPUs (AMD EPYC).", "VASP, AM05 single point, 2 runs (54 atoms): 4.7 min (4 k-points, spin-polarised, light settings) and 17 min (54 k-points) on 32 vCPUs (AMD EPYC).", "The learned potential PET-OMat, finite-difference Hessian to precondition DFT's relaxation (54 atoms): 11 s on 4 vCPUs (AMD EPYC).", "VASP, AM05 relaxation (54 atoms, 3×3×3 k-mesh, 8 steps): 57 min on 32 vCPUs (AMD EPYC).", "VASP, AM05 single point with band energies (54 atoms, 54 k-points, bands at 26 k-points): 44 min on 32 vCPUs (AMD EPYC).", "Together these used 65 vCPU-hours."]}}